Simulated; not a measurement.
{"formula": "La3Rh4Si4", "space_group": "Immm", "property": "plasma frequency and Fermi velocity", "method": {"name": "r²SCAN", "program": "The DFT code and BoltzTraP2 26.3.1", "known_error": "In our tests on 28 metals, its plasma frequencies missed the measured ones by 13% in the median and were mostly too high, most of all in the magnets Fe and FeSn, at 1.7 and 2.6 times the measured."}, "notes": ["BoltzTraP2 interpolated the bands from 1149 irreducible k-points. The sums over the Fermi surface are at 300 K, without spin–orbit coupling. The plasma frequency is Drude's, unscreened. All electrons are taken to have one mean free path λ, which isn't calculated. Correlations that make electrons heavier are left out."], "values": {"plasma_frequency_eV": 2.93, "rms_fermi_velocity_1e5_m_per_s": 3.65, "resistivity_times_mean_free_path_1e-16_ohm_m2": 22.1, "lowest_plasma_frequency_eV": 1.87, "highest_plasma_frequency_eV": 3.42, "resistivity_times_mean_free_path_along_best_axis_1e-16_ohm_m2": 15.7, "resistivity_times_mean_free_path_along_worst_axis_1e-16_ohm_m2": 51.6}, "structure": {"cell": {"a": 4.147, "b": 4.194, "c": 24.775}, "sites": [["La", "2a", 0, 0, 0], ["La", "4j", 0.5, 0, 0.1442], ["Rh", "4i", 0, 0, 0.2494], ["Rh", "4j", 0.5, 0, 0.399], ["Si", "4i", 0, 0, 0.4515], ["Si", "4j", 0.5, 0, 0.2996]], "relaxed_in": "r²SCAN", "starting_structure": "a calculated one, made by putting other elements into a structure from the Materials Project or the Crystallography Open Database and relaxing it with the learned potential PET-OMat"}, "ground_state": {"method": "r²SCAN", "program": "dft", "energy_above_hull_meV_per_atom": 12, "magnetic_order": "none"}, "notes_on_the_results": {"notes": ["The plasma frequency is 3.42 eV along b, 3.24 along a and 1.87 along c, with a root mean square of 2.93. On their own k-mesh, these sums have 0.48 states per eV and atom at the Fermi level.", "The resistivity times λ is 15.7 × 10⁻¹⁶ Ω m² along b, 19.1 along a and 51.6 along c, with a harmonic mean of 22.1."]}, "run_times": {"this_property": ["r²SCAN single point with band energies, 7 runs (11 atoms, 200 k-points): from 11 s (bands at 82 k-points) to 38 s (bands at 1,149 k-points) on 16 vCPUs (AMD EPYC), summing to 2.4 min.", "BoltzTraP2, band interpolation and Boltzmann transport, 4 runs (11 atoms, 8 bands): from 4 s (82 irreducible k-points) to 11 s (1,149 irreducible k-points) on 4 vCPUs (AMD EPYC), summing to 24 s.", "Together these used 40 vCPU-minutes."]}}